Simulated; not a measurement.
{"material": "amorphous In₁₂Ge₁₁Te₇₇", "nominal_atomic_percent": {"Ge": 11.0, "In": 12.0, "Te": 77.0}, "how_its_cells_were_made": "A learned potential (a NEP) cooled 6 melts of about 100 atoms (starting temperature 1200 K) at 0.7 K/ps, under 0.3 GPa, and another, PET-MAD, annealed them. VASP, in r²SCAN+rVV10 without spin, then relaxed each glass's atoms and volume at 0 K. The melts were cooled under a load, which was chosen to bring six trial glasses near their measured densities. So fast a quench leaves more disorder than a real glass has, and the composition may really crystallise or unmix.", "cell": "Number 3 of 6. One cell's values scatter about the glass's.", "atoms_in_the_cell": {"Ge": 11, "In": 12, "Te": 77}, "structure": {"method": "A learned potential's quench, last relaxed in r²SCAN+rVV10 by our DFT code.", "cubic_cell_side_angstrom": 15.169, "positions_angstrom": {"Ge": [[7.88, 7.61, 14.34], [12.51, 9.36, 12.55], [7.91, 9.63, 2.52], [11.77, 12.39, 13.77], [5.59, 0.4, 3.33], [3.53, 13.59, 6.59], [4.87, 10.44, 13.68], [14.02, 0.66, 13.63], [2.21, 1.52, 5.62], [3.26, 3.33, 3.62], [14.63, 4.27, 4.48]], "In": [[4.21, 8.32, 7.64], [7.87, 9.65, 6.27], [4.37, 2.02, 9.31], [0.37, 5.71, 1.07], [3.88, 13.04, 10.93], [6.61, 14.52, 14.09], [10.46, 1.64, 4.51], [12.86, 3.04, 1.52], [12.36, 14.42, 1.74], [0.66, 4.34, 8.12], [0.61, 9.08, 4.25], [8.56, 5.69, 7.8]], "Te": [[13.69, 3.2, 14.07], [4.94, 10.36, 9.57], [9.7, 14.68, 9.48], [14.83, 14.38, 0.43], [14.15, 11.18, 13.56], [3.23, 14.93, 2.22], [7.52, 4.09, 5.72], [13.25, 4.05, 6.69], [14.92, 6.85, 13.75], [8.46, 15.12, 5.47], [11.87, 14.73, 12.53], [8.3, 8.7, 10.17], [10.27, 3.99, 9.28], [2.54, 14.13, 13.31], [2.69, 10.5, 12.23], [13.97, 12.46, 10.65], [11.38, 5.65, 11.3], [4.8, 0.75, 6.09], [5.97, 7.7, 5.42], [12.25, 7.44, 14.34], [1.83, 5.22, 5.1], [10.83, 12.86, 7.82], [13.24, 13.83, 4.31], [3.74, 4.91, 14.98], [4.13, 0.73, 14.79], [7.65, 14.58, 1.52], [1.67, 3.19, 1.35], [14.32, 7.79, 6.31], [10.07, 4.39, 4.54], [11.48, 8.04, 4.9], [14.92, 1.93, 3.23], [7.42, 11.19, 8.57], [4.86, 4.25, 7.58], [8.65, 9.98, 15.16], [14.02, 10.36, 2.49], [9.53, 2.42, 13.33], [4.91, 11.58, 0.92], [13.52, 13.5, 8.04], [7.58, 0.88, 11.83], [1.56, 14.13, 4.97], [14.15, 4.55, 10.59], [12.89, 1.16, 5.86], [13.42, 1.92, 10.3], [12.16, 11.07, 4.53], [13.85, 10.61, 7.06], [6.48, 12.16, 12.5], [5.75, 14.74, 9.62], [4.73, 11.62, 5.25], [9.09, 7.47, 3.34], [10.87, 12.21, 1.02], [4.76, 2.99, 11.91], [1.78, 7.1, 8.76], [2.24, 11.59, 1.67], [1.64, 1.66, 8.39], [2.44, 10.27, 6.1], [10.37, 10.82, 12.16], [8.42, 11.53, 4.23], [13.34, 8.15, 10.38], [1.44, 9.28, 0.43], [8.65, 5.73, 0.85], [5.29, 7.84, 13.96], [2.22, 4.15, 11.96], [8.61, 6.45, 12.03], [6.08, 6.28, 9.13], [7.4, 3.85, 14.23], [0.15, 10.18, 9.68], [2.13, 7.42, 2.51], [8.59, 1.53, 7.74], [0.6, 0.74, 11.69], [2.0, 13.3, 8.72], [5.12, 4.94, 2.26], [10.06, 8.18, 7.54], [10.6, 1.45, 1.66], [13.18, 5.67, 2.7], [2.71, 6.83, 11.41], [6.6, 2.39, 1.84], [5.33, 9.19, 2.95]]}}, "density": {"method": "The volume that VASP's r²SCAN+rVV10 gave after the learned potential's quench.", "known_error": "It was about 4% under the measured density in 32 chalcogenide glasses and films.", "g_per_cm3": 5.71}, "thermal_conductivity": {"method": "Calculated by the harmonic theory of Allen and Feldman, in r²SCAN+rVV10 without spin, by our plane-wave PAW DFT code. That relaxed the cell's atoms again at its volume, to 0.003 eV/Å, and found its force constants by perturbation theory, at 300 eV and Γ. They were interpolated to 4×4×4 wavevectors. The long-ranged forces of the Born charges are left out in this cell, where the filled and empty levels at that k-point, which may be a defect's, lie within 0.5 eV, and the levels there are smeared by 0.05 eV. A mode's diffusivity sums its couplings to the others by the heat flux, and we gave that sum's delta function a Gaussian's standard deviation of 0.27 meV, which is four spacings of the lower half of the modes. The modes have Bose–Einstein statistics, and the structure is frozen at every temperature. Anharmonicity, the long free paths of sound waves, any electrons' heat and a film's interfaces are left out.", "known_error": "It usually reads low, and it failed its check on changes. For about 35 chalcogenide glasses and films at room temperature, it gave a median of about 0.75 of the measured value, and 0.6 to 1.15 for eight in ten. Most bulk selenides read about 0.7, as did Ge₂Sb₂Te₅, the best-measured film, while one laboratory's films and two Te-rich glasses mostly read high. It followed the changes among bulk Ge–Ga–Se glasses, but among like tellurides it did worse than assuming none. Other temperatures are unchecked, and many such glasses soften or crystallise below 600 K.", "cautions": ["Some of these results are doubtful; see the notes after them."], "at_300_k_w_per_m_k": 0.132, "along_x_y_and_z_at_300_k_w_per_m_k": [0.118, 0.136, 0.142], "by_temperature_w_per_m_k": {"100 K": 0.125, "150 K": 0.129, "200 K": 0.131, "250 K": 0.132, "300 K": 0.132, "400 K": 0.132, "500 K": 0.133, "600 K": 0.133}, "notes_on_the_results": {"cautions": ["In this cell, some interpolated modes away from Γ are imaginary, and are left out."]}}, "run_times": ["r²SCAN+rVV10 relaxation, perturbation theory and Allen–Feldman sums in our DFT code (100 atoms): 2,195 s on 16 vCPUs (AMD EPYC)."]}